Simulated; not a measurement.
{"formula": "Y3Ag4Ge4", "space_group": "Immm", "property": "orbital make-up of the electronic states", "method": {"name": "r²SCAN, with Löwdin's projections of the states", "program": "our DFT code", "known_error": "In our tests on 61 crystals, our DFT code and VASP agreed within 0.05 eV on a centre and 1 point on a share nine times in ten, but another choice of orbitals often changes a share by 10 to 60% of itself, and typically moves a centre by 0.1 eV, or by 0.3 for an early metal's d and 0.7 for a metal's p."}, "notes": ["Our DFT code projects the states on free atoms' orbitals, made orthogonal by Löwdin's method, and our own script averages over energy, so counts and shares are approximate.", "A shell's centre is the mean energy of the middle 80% of its filled states, over all its element's atoms, and its marks are the means around their 10% and 90% points. Its count includes its share of the bonds, so a formally empty shell has one too.", "Energies are from the Fermi level, and states are counted down to −12 eV, or −17 for Y 4d, Ge 4s and Ge 4p. A shell may have gaps between its marks, so its centre is a mean and needn't be a level. Weight in a distant band can pull a mark far out, and the centre too.", "Densities of states are of both spins, and are converged to about 5%, except beside narrow peaks and in dips. Those at the Fermi level are averaged over about 0.1 eV, so beside a steep edge they take in its tail.", "The rest of the states lies in shells that aren't named, such as most elements' outer s, or in no orbital, as between the atoms. Most metals' empty p shells aren't projected on, so their neighbours' counts and shares take in part of that weight.", "The d shell of Y is wide enough to take in part of the neighbours' states, so its weight in the filled states and at the Fermi level can be too high."], "structure": {"cell": {"a": 4.318, "b": 7.103, "c": 14.427}, "sites": [["Y", "2a", 0, 0, 0], ["Y", "4j", 0.5, 0, 0.3735], ["Ag", "8l", 0, 0.3031, 0.3304], ["Ge", "4h", 0, 0.1827, 0.5], ["Ge", "4i", 0, 0, 0.2167]], "relaxed_in": "r²SCAN", "starting_structure": "a calculated one from the Materials Cloud three-dimensional crystals database, as copied in the data set Massive Atomic Diversity"}, "values": {"filled_shells": {"Y 4d": {"electrons_per_atom": 2.1, "centre_eV": -2.53, "lower_mark_eV": -7.7, "upper_mark_eV": -0.5}, "Ag 4d": {"electrons_per_atom": 9.7, "centre_eV": -5.46, "lower_mark_eV": -6.3, "upper_mark_eV": -4.1}, "Ge 4s": {"electrons_per_atom": 1.4, "centre_eV": -8.95, "lower_mark_eV": -10.4, "upper_mark_eV": -3.7}, "Ge 4p": {"electrons_per_atom": 3.3, "centre_eV": -2.86, "lower_mark_eV": -6.1, "upper_mark_eV": -0.8}}, "states_at_the_fermi_level_per_eV_per_atom": 0.21, "mean_states_per_eV_per_atom_in_ranges_from_the_fermi_level": {"−1.5 to 0 eV": 0.46, "−0.3 to 0 eV": 0.26, "0 to 0.3 eV": 0.2, "0 to 1.5 eV": 0.31}, "shares_at_the_fermi_level_percent": {"Y 4d": 49, "Ge 4p": 32, "Ag 4d": 9, "Ge 4s": 3, "the rest": 6}, "states_at_the_fermi_level_per_eV_per_atom_of_its_element": {"Y 4d": 0.38, "Ag 4d": 0.054, "Ge 4s": 0.015, "Ge 4p": 0.19}}, "ground_state": {"method": "r²SCAN", "program": "our DFT code", "energy_above_hull_meV_per_atom": 14, "magnetic_order": "none"}, "notes_on_the_results": {"notes": ["Within 1.5 eV of the Fermi level the density of states, per eV and atom and averaged over about 0.1 eV, is highest (0.72) at −1.35 eV. Within 1.5 eV of the Fermi level it is lowest (0.17) at +0.55 eV."]}, "run_times": {"this_property": ["Our DFT code, r²SCAN single point with density of states (11 atoms, 9×9×9 k-mesh, 16×16×16 k-mesh for the density of states): 51 s on 16 vCPUs (AMD EPYC)."]}}